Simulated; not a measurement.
{"formula": "PrPtAl", "space_group": "Pnma", "property": "shifts of the vibrations at Γ with pressure", "method": {"name": "harmonic modes at Γ, from force constants by perturbation theory in r²SCAN, in cells with 2% less and more volume, with the shape and atoms relaxed", "program": "Our DFT code, with our own scripts for the modes and their slopes", "known_error": "In our only test on a metal, Sb, the slope was nearly twice the measured one, while in 14 insulators without moments, half of 62 measured slopes, all under 10 cm⁻¹ per GPa, were met within 0.4."}, "notes": ["A Grüneisen parameter is −d ln ν/d ln V, and a slope is that times the frequency over the bulk modulus, both at zero pressure and 0 K.", "Under 50 cm⁻¹ neither a Grüneisen parameter nor a slope counts as a value, since a small error in the forces can change them much.", "In our tests, two codes' Grüneisen parameters differed by up to 0.15 for lines above 170 cm⁻¹, and mostly by up to 0.4 for those from 90 to 150, and none under 90 was compared. For a line near 90 cm⁻¹ that pressure softens fast, they were −5.9 and −4.4.", "In our tests on 20 non-magnetic metals in r²SCAN, 1.5 times the k-points along each axis changed the highest line's Grüneisen parameter by 3% or less in 18, and by 10 and 14% in the other two.", "The k-points can move a metal's low modes far: in our tests a denser mesh raised one by half in one metal, and made a large imaginary one real in another.", "Our tests of these vibrations against measurement had no crystal with a partly filled 4f shell in the core.", "The values leave out spin–orbit coupling.", "The remaining notes are on the crystal's structure and ground state.", "Pr is calculated as trivalent, with its 4f electrons held in the core, so their moment and levels are left out. Its PAW file is pslibrary's, regenerated with an added f projector that was set by agreement with VASP.", "The ground state's values with spin–orbit coupling are our DFT code's without it, plus the changes that VASP finds in r²SCAN, since our DFT code can't add it with our PAW files that hold 4f electrons in the core."], "caution": "Some of these results are doubtful; see the notes after them.", "values": {"highest_mode_slope_cm-1_per_GPa": 4.6, "highest_mode_gruneisen_parameter": 1.81, "least_gruneisen_parameter_of_modes_from_50_cm-1": 1.1, "modes": [{"frequency_cm-1": 46, "symmetry": "Ag", "allowed_in": "Raman", "gruneisen_parameter": null, "slope_cm-1_per_GPa": null, "kinetic_energy_and_motion": "Pt 64%, Pr 34%"}, {"frequency_cm-1": 70, "symmetry": "B1u", "allowed_in": "infrared", "gruneisen_parameter": 2.3, "slope_cm-1_per_GPa": 1.5, "kinetic_energy_and_motion": "Pt 81%"}, {"frequency_cm-1": 75, "symmetry": "B1g", "allowed_in": "Raman", "gruneisen_parameter": 2.0, "slope_cm-1_per_GPa": 1.4, "kinetic_energy_and_motion": "Pt 74%, Pr 25%"}, {"frequency_cm-1": 75, "symmetry": "B3g", "allowed_in": "Raman", "gruneisen_parameter": 2.5, "slope_cm-1_per_GPa": 1.7, "kinetic_energy_and_motion": "Pt 93%"}, {"frequency_cm-1": 76, "symmetry": "Ag", "allowed_in": "Raman", "gruneisen_parameter": 1.4, "slope_cm-1_per_GPa": 1.0, "kinetic_energy_and_motion": "Pt 95%"}, {"frequency_cm-1": 78, "symmetry": "B3u", "allowed_in": "infrared", "gruneisen_parameter": 2.0, "slope_cm-1_per_GPa": 1.5, "kinetic_energy_and_motion": "Pt 55%, Pr 41%"}, {"frequency_cm-1": 79, "symmetry": "Au", "allowed_in": "neither Raman nor infrared", "gruneisen_parameter": 2.0, "slope_cm-1_per_GPa": 1.5, "kinetic_energy_and_motion": "Pt 72%, Pr 26%"}, {"frequency_cm-1": 85, "symmetry": "Ag", "allowed_in": "Raman", "gruneisen_parameter": 2.0, "slope_cm-1_per_GPa": 1.6, "kinetic_energy_and_motion": "Pr 82%, Pt 17%"}, {"frequency_cm-1": 86, "symmetry": "B2g", "allowed_in": "Raman", "gruneisen_parameter": 1.1, "slope_cm-1_per_GPa": 0.9, "kinetic_energy_and_motion": "Pt 50%, Pr 47%"}, {"frequency_cm-1": 90, "symmetry": "B2g", "allowed_in": "Raman", "gruneisen_parameter": 2.5, "slope_cm-1_per_GPa": 2.1, "kinetic_energy_and_motion": "Pt 95%"}, {"frequency_cm-1": 92, "symmetry": "B3u", "allowed_in": "infrared", "gruneisen_parameter": 2.6, "slope_cm-1_per_GPa": 2.3, "kinetic_energy_and_motion": "Pr 71%, Pt 25%"}, {"frequency_cm-1": 95, "symmetry": "Au", "allowed_in": "neither Raman nor infrared", "gruneisen_parameter": 2.0, "slope_cm-1_per_GPa": 1.8, "kinetic_energy_and_motion": "Pr 73%, Pt 27%"}, {"frequency_cm-1": 103, "symmetry": "B1g", "allowed_in": "Raman", "gruneisen_parameter": 1.7, "slope_cm-1_per_GPa": 1.7, "kinetic_energy_and_motion": "Pr 68%, Pt 26%"}, {"frequency_cm-1": 106, "symmetry": "B2u", "allowed_in": "infrared", "gruneisen_parameter": 2.5, "slope_cm-1_per_GPa": 2.5, "kinetic_energy_and_motion": "Pr 55%, Pt 44%"}, {"frequency_cm-1": 108, "symmetry": "B1u", "allowed_in": "infrared", "gruneisen_parameter": 1.9, "slope_cm-1_per_GPa": 1.9, "kinetic_energy_and_motion": "Pr 62%, Pt 34%"}, {"frequency_cm-1": 111, "symmetry": "B3u", "allowed_in": "infrared", "gruneisen_parameter": 2.2, "slope_cm-1_per_GPa": 2.3, "kinetic_energy_and_motion": "Pt 62%, Pr 38%"}, {"frequency_cm-1": 119, "symmetry": "B3g", "allowed_in": "Raman", "gruneisen_parameter": 1.2, "slope_cm-1_per_GPa": 1.3, "kinetic_energy_and_motion": "Pr 94%"}, {"frequency_cm-1": 125, "symmetry": "B2g", "allowed_in": "Raman", "gruneisen_parameter": 1.3, "slope_cm-1_per_GPa": 1.5, "kinetic_energy_and_motion": "Pr 58%, Pt 36%"}, {"frequency_cm-1": 128, "symmetry": "B1u", "allowed_in": "infrared", "gruneisen_parameter": 1.9, "slope_cm-1_per_GPa": 2.4, "kinetic_energy_and_motion": "Pr 72%, Pt 26%"}, {"frequency_cm-1": 131, "symmetry": "Ag", "allowed_in": "Raman", "gruneisen_parameter": 1.7, "slope_cm-1_per_GPa": 2.1, "kinetic_energy_and_motion": "Pr 75%, Pt 20%"}, {"frequency_cm-1": 136, "symmetry": "B2g", "allowed_in": "Raman", "gruneisen_parameter": 1.6, "slope_cm-1_per_GPa": 2.0, "kinetic_energy_and_motion": "Pr 81%, Pt 18%"}, {"frequency_cm-1": 225, "symmetry": "Au", "allowed_in": "neither Raman nor infrared", "gruneisen_parameter": 1.98, "slope_cm-1_per_GPa": 4.2, "kinetic_energy_and_motion": "Al 98%"}, {"frequency_cm-1": 226, "symmetry": "B2u", "allowed_in": "infrared", "gruneisen_parameter": 2.13, "slope_cm-1_per_GPa": 4.5, "kinetic_energy_and_motion": "Al 92%"}, {"frequency_cm-1": 235, "symmetry": "B3g", "allowed_in": "Raman", "gruneisen_parameter": 2.05, "slope_cm-1_per_GPa": 4.5, "kinetic_energy_and_motion": "Al 96%"}, {"frequency_cm-1": 238, "symmetry": "B1u", "allowed_in": "infrared", "gruneisen_parameter": 1.76, "slope_cm-1_per_GPa": 4.0, "kinetic_energy_and_motion": "Al 92%"}, {"frequency_cm-1": 243, "symmetry": "B3u", "allowed_in": "infrared", "gruneisen_parameter": 1.71, "slope_cm-1_per_GPa": 3.9, "kinetic_energy_and_motion": "Al 92%"}, {"frequency_cm-1": 248, "symmetry": "B1g", "allowed_in": "Raman", "gruneisen_parameter": 1.79, "slope_cm-1_per_GPa": 4.2, "kinetic_energy_and_motion": "Al 93%"}, {"frequency_cm-1": 251, "symmetry": "Ag", "allowed_in": "Raman", "gruneisen_parameter": 1.76, "slope_cm-1_per_GPa": 4.2, "kinetic_energy_and_motion": "Al 92%"}, {"frequency_cm-1": 256, "symmetry": "Ag", "allowed_in": "Raman", "gruneisen_parameter": 1.85, "slope_cm-1_per_GPa": 4.5, "kinetic_energy_and_motion": "Al 97%"}, {"frequency_cm-1": 259, "symmetry": "B2g", "allowed_in": "Raman", "gruneisen_parameter": 1.49, "slope_cm-1_per_GPa": 3.7, "kinetic_energy_and_motion": "Al 97%"}, {"frequency_cm-1": 263, "symmetry": "B3u", "allowed_in": "infrared", "gruneisen_parameter": 1.77, "slope_cm-1_per_GPa": 4.4, "kinetic_energy_and_motion": "Al 92%"}, {"frequency_cm-1": 264, "symmetry": "B1u", "allowed_in": "infrared", "gruneisen_parameter": 1.82, "slope_cm-1_per_GPa": 4.5, "kinetic_energy_and_motion": "Al 91%"}, {"frequency_cm-1": 269, "symmetry": "B2g", "allowed_in": "Raman", "gruneisen_parameter": 1.81, "slope_cm-1_per_GPa": 4.6, "kinetic_energy_and_motion": "Al 92%"}], "bulk_modulus_GPa": 106, "percent_change_of_axes_for_1_percent_of_volume": {"a": 0.31, "b": 0.33, "c": 0.36}}, "structure": {"cell": {"a": 7.227, "b": 4.519, "c": 7.821}, "sites": [["Pr", "4c", 0.031, 0.25, 0.1803], ["Pt", "4c", 0.2864, 0.25, 0.8873], ["Al", "4c", 0.1428, 0.25, 0.5669]], "relaxed_in": "r²SCAN", "starting_structure": "a calculated one from the Materials Project"}, "ground_state": {"method": "r²SCAN", "program": "our DFT code", "energy_above_hull_meV_per_atom": 0, "magnetic_order_without_4f_moments": "none"}, "notes_on_the_results": {"notes": ["If it's really a metal, free electrons largely hide the infrared lines.", "A separate calculation of its harmonic spectrum, by frozen waves, found no imaginary mode at its own wavevectors.", "The remaining notes are on the crystal's structure and ground state.", "Learned potentials relaxed some other structures of this formula and put them higher, and DFT didn't calculate them, so one may still be lower."]}, "run_times": {"this_property": ["Our DFT code, r²SCAN relaxation in a fixed cell, 6 runs (12 atoms, 350 k-points): from 11 s to 22 s (both of those: 4 steps) on 16 vCPUs, summing to 85 s.", "Our DFT code, r²SCAN DFPT Γ-point phonons with their ground state, 3 runs (12 atoms, 350 k-points): 7.3 to 7.6 min each on 16 vCPUs (AMD EPYC), summing to 22 min.", "Together these used 6.4 vCPU-hours."]}}